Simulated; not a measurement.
{"formula": "TiO2", "space_group": "I4_1/amd", "property": "the optical frequencies, with the atoms that move in each", "method": {"name": "lattice dynamics at Γ, starting from the crystal as relaxed in HSEsol", "program": "our DFT code", "run_in": "HSEsol", "as_run": ["Our DFT code calculated the vibrations at Γ by perturbation theory in HSEsol, for the relaxed crystal."], "in_general": "The harmonic frequencies at the zone centre of the primitive cell are calculated in the ground state's own method and magnetic order, for a metal or an insulator. They leave out the longitudinal shift, anharmonicity and the rest of the zone, so they can't show that a crystal is stable. Against 15 or more crystals' measurements, r²SCAN's and HSE06's highest frequency was typically 2 or 3% off, more if soft. Our DFT code gives the force constants, or VASP the forces on displaced atoms, from which our own scripts take them. The scripts impose the crystal's symmetry and the acoustic sum rule, and find the modes."}, "notes": ["Our DFT code calculated the vibrations at Γ by perturbation theory in HSEsol, for the relaxed crystal."], "values": {"lowest_optical_vibration_at_Γ_in_cm⁻¹": 152, "highest_vibration_at_Γ_without_the_longitudinal_shift_in_cm⁻¹": 653}, "structure": {"origin_choice": 2, "cell": {"a": 3.74, "c": 9.498}, "sites": [["Ti", "4a", 0, 0.75, 0.125], ["O", "8e", 0, 0.25, 0.0818]], "relaxed_in": "HSEsol", "starting_structure": "a measured one from the Crystallography Open Database"}, "notes_on_the_results": {"notes": ["Optical vibrations at Γ in cm⁻¹, each with the element that has the largest share of its kinetic energy: 152 (×2, 100% Ti), 187 (×2, 100% O), 260 (×2, 62% O), 366 (60% O), 404 (98% Ti), 441 (×2, 97% O), 523 (98% O), 543 (100% O), 574 (100% O), 653 (×2, 100% O). In a polar crystal these are the transverse frequencies.", "Each element's frequency in cm⁻¹, if one of its atoms moved in every primitive cell, all in step, with the other atoms held, as a root mean square over sites and directions: Ti 234 and O 444. That leaves out the forces between an atom and its own copies, the nearest 3.7 Å away, so an atom that moved alone could be far faster. The root mean square of all the frequencies at Γ, with the three acoustic ones as zero, is 386 cm⁻¹."]}, "run_times": {"this_calculation": ["Our DFT code, HSEsol DFPT Γ-point phonons with their ground state (6 atoms, 243 k-points): 2.8 min on 16 vCPUs (AMD EPYC)."]}}